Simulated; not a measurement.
{"formula": "HgBeS2", "space_group": "Pmn2_1", "property": "orbital make-up of the electronic states", "method": {"name": "r²SCAN, with Löwdin's projections of the states", "program": "our DFT code", "known_error": "In our tests on 61 crystals, our DFT code and VASP agreed within 0.05 eV on a centre and 1 point on a share nine times in ten, but another choice of orbitals often changes a share by 10 to 60% of itself, and typically moves a centre by 0.1 eV, or by 0.3 for an early metal's d and 0.7 for a metal's p."}, "notes": ["Our DFT code projects the states on free atoms' orbitals, made orthogonal by Löwdin's method, and our own script averages over energy, so counts and shares are approximate.", "A shell's centre is the mean energy of the middle 80% of its filled states, over all its element's atoms, and its marks are the means around their 10% and 90% points. Its count includes its share of the bonds, so a formally empty shell has one too.", "Energies are from the valence-band top, and states are counted down to −17 eV. A shell may have gaps between its marks, so its centre is a mean and needn't be a level. Weight in a distant band can pull a mark far out, and the centre too.", "The shares of the highest filled and the lowest empty state are means over any states that are degenerate with them. Those within 0.3 eV can differ, since a flatter band nearby can outweigh that state.", "These states are calculated without spin–orbit coupling, which would split Hg 5d.", "The remaining notes are on the crystal's structure and ground state.", "The gap in r²SCAN is typically 20 to 30% too narrow, by our tests."], "caution": "Some of these results are doubtful; see the notes after them.", "structure": {"cell": {"a": 3.707, "b": 7.731, "c": 5.376}, "sites": [["Hg", "2a", 0, 0.1528, 0], ["Be", "2a", 0, 0.6089, 0.0094], ["S", "2a", 0, 0.4153, 0.7267], ["S", "2a", 0, 0.8467, 0.8293]], "relaxed_in": "r²SCAN", "starting_structure": "a calculated one from the Alexandria database"}, "values": {"filled_shells": {"Hg 5d": {"electrons_per_atom": 9.9, "centre_eV": -6.68, "lower_mark_eV": -7.2, "upper_mark_eV": -4.8}, "S 3p": {"electrons_per_atom": 4.8, "centre_eV": -3.07, "lower_mark_eV": -6.3, "upper_mark_eV": -1.0}}, "shares_within_0.3_eV_of_the_valence_band_top_percent": {"S 3p": 89, "Hg 5d": 9, "the rest": 3}, "shares_within_0.3_eV_of_the_conduction_band_bottom_percent": {"S 3p": 26, "Hg 5d": 1, "the rest": 73}, "shares_of_the_highest_filled_state_percent": {"S 3p": 91, "Hg 5d": 8, "the rest": 1}, "shares_of_the_lowest_empty_state_percent": {"S 3p": 21, "Hg 5d": 1, "the rest": 79}}, "ground_state": {"method": "r²SCAN", "program": "our DFT code", "energy_above_hull_meV_per_atom": 84, "magnetic_order": "none"}, "notes_on_the_results": {"notes": ["The rest of the states lies in shells that aren't named, such as most elements' outer s, or in no orbital, as between the atoms. At the conduction-band bottom it is so large that the named shells are a poor description. Most metals' empty p shells aren't projected on, so their neighbours' counts and shares take in part of that weight."]}, "run_times": {"this_property": ["Our DFT code, r²SCAN single point with density of states (8 atoms, 140 k-points, 1,155-point k-mesh for the density of states): 17 s on 16 vCPUs (AMD EPYC)."]}}